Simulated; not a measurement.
{"formula": "Sb2Te", "space_group": "P-3m1", "property": "dilute substitutional solute", "of": {"solute": "Sc"}, "method": {"name": "r²SCAN+rVV10 supercell, relaxed in a fixed cell and corrected for its strain", "program": "dft", "known_error": "In pure non-magnetic metals, plain r²SCAN missed 22 measured heats of solution by 0.13 eV on average and up to 0.5, 32 changes of volume by 0.6 Å³ and up to 3.8, with transition metals' the worst, and 18 bindings with a vacancy by 0.07 eV and up to 0.2, and all three heats at saturation were 0.3 to 0.7 eV too high; no compound was checked."}, "notes": ["One atom of Sc took the place of one of Sb or Te in a supercell of 63 atoms that repeats every 11.4 Å, and the atoms were relaxed in the fixed cell. Each of five unlike sites was calculated.", "An element's sites are numbered in the order in which the structure lists them.", "The values leave out spin–orbit coupling."], "caution": "Some of these results are doubtful; see the notes after them.", "structure": {"cell": {"a": 4.31, "c": 17.787}, "sites": [["Sb", "2c", 0, 0, 0.3489], ["Sb", "2d", "1/3", "2/3", 0.11], ["Sb", "2d", "1/3", "2/3", 0.4343], ["Te", "1a", 0, 0, 0], ["Te", "2d", "1/3", "2/3", 0.7948]], "relaxed_in": "r²SCAN+rVV10", "starting_structure": "a calculated one from the Materials Project"}, "values": {"replaces": "Sb", "site": ["Sb", "2d", "1/3", "2/3", 0.11], "heat_of_solution_from_its_element_eV": -3.06, "chemical_potential_of_the_replaced_atom_for_that_heat_from_its_element_eV": 0.0, "heat_of_solution_at_saturation_eV": 0.22, "change_of_volume_Å3_per_solute_atom": -4.5}, "ground_state": {"method": "r²SCAN+rVV10", "program": "dft", "energy_above_hull_meV_per_atom": 6, "magnetic_order": "none"}, "notes_on_the_results": {"notes": ["Its heat of solution on Sb2 is −3.06 eV, counted from hcp Sc (space group P6_3/mmc, ferromagnetic in r²SCAN+rVV10, unlike the real metal; the moments lower that metal by about 40 meV per Sc atom), so dissolving it gives off heat. That is for the growth of the host that favours the solute most, with a chemical potential, counted from the element at 0 K, of 0.00 eV for Sb, in equilibrium with elemental Sb. The heat would be −1.17 eV on Sb1, −1.00 eV on Te1, −0.67 eV on Sb3 and −0.46 eV on Te2, in the growth that favours each. At saturation the heat on Sb2 is 0.22 eV, with chemical potentials, counted from the elements at 0 K, of −3.28 eV for Sc and 0.00 eV for Sb, in equilibrium with elemental Sb, solid Sb₈Te₉ and solid Sc₂Te₃ from the Materials Project. The higher the heat at saturation, the less dissolves.", "With the Sc on Sb2, relaxing moves the nearest atoms: 6 Te by 0.13 Å inwards on average. The Sc ends 0.19 Å off the site, and as nearest neighbours has 6 Te at 2.95 Å. By the cell's stress and the host's bulk modulus, each atom of Sc would shrink the crystal by 4.5 Å³, or 14% of a mean atom's volume. The solute is set against the supercell relaxed without it, which lies 0.02 eV above the undistorted crystal. The Sc has next to no moment.", "On Sb1 the Sc would change the volume by −7.5 Å³, ends 0.65 Å off the site, and has 3 Te at 3.01 Å and 3 Sb at 3.03 Å. On Te1 it would change the volume by +1.5 Å³, ends 2.77 Å off the site, and has 3 Te at 2.81 Å and 5 Sb at 2.91 to 3.08 Å. On Sb3 it would change the volume by −10.7 Å³, ends 0.64 Å off the site, and has 6 Sb at 2.99 to 3.04 Å. On Te2 it would change the volume by −14.9 Å³, ends 0.87 Å off the site, and has 6 Sb at 3.02 to 3.07 Å.", "No site between the atoms was calculated. Each cell was relaxed again after the Sc had been pushed 0.3 Å off its place, so that no symmetry could hold it. That lowered the cell's energy by 2.22 eV for the lone Sc on Te1, and the results above are for that form. A lower form may still have been missed. Zero-point motion and the entropy of vibrations are left out.", "Only the neutral solute was calculated. The host's bands only touch or overlap slightly, so the real crystal may have a gap, and a charged solute may then cost less.", "The remaining notes are on the crystal's structure and ground state.", "The ground state's bands, in r²SCAN+rVV10, touch or overlap only slightly, and that functional can close a real gap."]}, "run_times": {"this_property": ["Choice of a supercell: 4 s on 16 vCPUs (Intel Xeon).", "r²SCAN+rVV10 single point, 3 runs (9 atoms, 168 k-points): 12 to 13 s each on 4 vCPUs (AMD EPYC), summing to 38 s.", "r²SCAN+rVV10 single point, 18 runs (63 atoms): from 40 s to 2.1 min (both of those: 24 k-points) on 16 vCPUs (AMD EPYC), summing to 22 min.", "r²SCAN+rVV10 relaxation in a fixed cell, 18 runs (63 atoms, 9 k-points): from 33 s (5 steps) to 16 min (spin-polarised, 24 steps) on 16 vCPUs (AMD EPYC), summing to 52 min.", "Together these used 20 vCPU-hours.", "Its runs, timed or not, include those on the perfect crystal, but not any shared ones behind its elements' energies and its competing phases."]}}